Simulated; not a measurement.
{"formula": "SmOF", "space_group": "Pnma", "property": "orbital make-up of the electronic states", "method": {"name": "r²SCAN, with Löwdin's projections of the states", "program": "our DFT code", "known_error": "In our tests on 61 crystals, our DFT code and VASP agreed within 0.05 eV on a centre and 1 point on a share nine times in ten, but another choice of orbitals often changes a share by 10 to 60% of itself, and typically moves a centre by 0.1 eV, or by 0.3 for an early metal's d and 0.7 for a metal's p."}, "notes": ["Our DFT code projects the states on free atoms' orbitals, made orthogonal by Löwdin's method, and our own script averages over energy, so counts and shares are approximate.", "A shell's centre is the mean energy of the middle 80% of its filled states, over all its element's atoms, and its marks are the means around their 10% and 90% points. Its count includes its share of the bonds, so a formally empty shell has one too.", "What a shell has below the lowest energy that is counted, as in the 2s bands of N, O and F, is left out, so its count can be short.", "Energies are from the valence-band top, and states are counted down to −12 eV. A shell may have gaps between its marks, so its centre is a mean and needn't be a level. Weight in a distant band can pull a mark far out, and the centre too.", "The shares of the highest filled and the lowest empty state are means over any states that are degenerate with them. Those within 0.3 eV can differ, since a flatter band nearby can outweigh that state.", "The rest of the states lies in shells that aren't named, such as most elements' outer s, or in no orbital, as between the atoms. Most metals' empty p shells aren't projected on, so their neighbours' counts and shares take in part of that weight.", "The d shell of Sm is wide enough to take in part of the neighbours' states, so its weight in the filled states can be too high.", "The remaining notes are on the crystal's structure and ground state.", "Sm is calculated as trivalent, with its 4f electrons held in the core, so their moment and levels are left out. Its PAW file is pslibrary's, regenerated with an added f projector that was set by agreement with VASP.", "Sm's empty 4f level may really lie below the conduction band, and narrow the gap.", "The gap in r²SCAN is usually too narrow, unless a real 4f level lies inside it."], "structure": {"cell": {"a": 6.166, "b": 3.758, "c": 6.846}, "sites": [["Sm", "4c", 0.2232, 0.25, 0.0999], ["O", "4c", 0.35, 0.25, 0.419], ["F", "4c", 0.4783, 0.25, 0.8376]], "relaxed_in": "r²SCAN", "starting_structure": "a calculated one from the Open Quantum Materials Database"}, "values": {"filled_shells": {"Sm 5d": {"electrons_per_atom": 1.2, "centre_eV": -2.36, "lower_mark_eV": -4.4, "upper_mark_eV": -0.7}, "O 2p": {"electrons_per_atom": 4.9, "centre_eV": -1.1, "lower_mark_eV": -2.3, "upper_mark_eV": -0.4}, "F 2p": {"electrons_per_atom": 5.6, "centre_eV": -3.81, "lower_mark_eV": -4.4, "upper_mark_eV": -2.5}}, "shares_within_0.3_eV_of_the_valence_band_top_percent": {"O 2p": 89, "Sm 5d": 4, "F 2p": 3, "the rest": 4}, "shares_within_0.3_eV_of_the_conduction_band_bottom_percent": {"Sm 5d": 88, "O 2p": 3, "F 2p": 1, "the rest": 8}, "shares_of_the_highest_filled_state_percent": {"O 2p": 91, "F 2p": 3, "Sm 5d": 2, "the rest": 4}, "shares_of_the_lowest_empty_state_percent": {"Sm 5d": 89, "F 2p": 2, "O 2p": 1, "the rest": 8}}, "ground_state": {"method": "r²SCAN", "program": "our DFT code", "energy_above_hull_meV_per_atom": 35, "magnetic_order_without_4f_moments": "none"}, "notes_on_the_results": {"notes": ["The remaining notes are on the crystal's structure and ground state.", "The crystal lies 35 meV per atom above another structure of this formula, one from the Materials Project in space group R-3m."]}, "run_times": {"this_property": ["Our DFT code, r²SCAN single point with density of states (12 atoms, 112 k-points, 1,080-point k-mesh for the density of states): 15 s on 16 vCPUs (AMD EPYC)."]}}